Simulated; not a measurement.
{"formula": "Zn4O(AsO4)2", "space_group": "P2_1/c", "property": "point defect", "of": {"defect": "interstitial O"}, "method": {"name": "HSE06 supercell at one k-point, with the atoms held where r²SCAN left them after a search in PBEsol, and corrected for its size", "program": "VASP 6.6.1, with our DFT code for the band gap and the permittivities, and pydefect 0.10.1 for the correction", "known_error": "This sort of defect wasn't checked systematically, but donors' levels deeper than 0.1 eV were 0.3 eV from measured ones on average, and anion vacancies' 0.5 eV; it binds localised holes less deeply than our study in r²SCAN, by up to 2 eV in the widest gaps."}, "notes": ["Charges from +2 to −2 were calculated, in a supercell of 120 atoms whose images lie 10.4 Å apart. There, at one mean-value k-point, away from Γ, VASP relaxed 15 defect structures with PBEsol, and then, with r²SCAN, the best at each charge that the defect held. A relaxation stops, often at its first step in the second functional, once it is predicted to gain under 4 meV more in the first or 8 meV in the second, and that gain is counted. One that runs out of steps may have up to 50 meV left. The size correction (after Kumagai and Oba) uses a static permittivity of 8.8 to 14.5 by axis.", "Each charge's spin was chosen at a k-point that splits degenerate levels, and in PBEsol unless another came close there, so a higher one may be the true one. Only its likeliest places were calculated, so a lower one may have been missed. Only the nearest neighbours are listed, so longer bonds may be left out.", "The remaining notes are on the crystal's structure and ground state.", "The gap of an oxide of Zn, Cd, In or tetravalent Sn in r²SCAN is often half the real one."], "caution": "Some of these results are doubtful; see the notes after them.", "structure": {"cell": {"a": 9.798, "b": 8.184, "c": 10.41, "beta": 120.9}, "sites": [["Zn", "4e", 0.0162, 0.1927, 0.0059], ["Zn", "4e", 0.295, 0.7428, 0.9578], ["Zn", "4e", 0.3457, 0.1816, 0.5226], ["Zn", "4e", 0.3986, 0.0207, 0.8453], ["As", "4e", 0.0013, 0.5166, 0.2146], ["As", "4e", 0.3431, 0.5048, 0.7348], ["O", "4e", 0.022, 0.0001, 0.1363], ["O", "4e", 0.055, 0.6572, 0.8867], ["O", "4e", 0.1053, 0.1709, 0.4043], ["O", "4e", 0.1931, 0.5725, 0.2838], ["O", "4e", 0.2604, 0.6631, 0.6154], ["O", "4e", 0.278, 0.1799, 0.1547], ["O", "4e", 0.3246, 0.5244, 0.8869], ["O", "4e", 0.4545, 0.0147, 0.6927], ["O", "4e", 0.4947, 0.1742, 0.0087]], "relaxed_in": "r²SCAN", "starting_structure": "a measured one from the Crystallography Open Database"}, "values": {"host_band_gap_eV": 3.8, "stable_charges": [1, 0, -2], "transition_levels": [{"charges": "+1/0", "above_valence_band_eV": 1.03, "below_conduction_band_eV": 2.77}, {"charges": "0/-2", "above_valence_band_eV": 2.23, "below_conduction_band_eV": 1.57}]}, "ground_state": {"method": "r²SCAN", "program": "our DFT code", "energy_above_hull_meV_per_atom": 0, "magnetic_order": "none"}, "notes_on_the_results": {"notes": ["VASP then ran HSE06 on five of the defect's structures and on the perfect cell, with the atoms held. Those are the states that were stable in r²SCAN or might become so, and the hybrid hasn't tested any other charge. The valence-band top is the perfect cell's highest level, moved by r²SCAN's step from its k-point to the true top, and the gap of 3.8 eV is HSE06's by our DFT code.", "As the Fermi level rises through the gap, the defect's charge goes from +1 to 0, then −2. (+1/0) lies 1.03 eV above the valence-band top and 2.77 eV below the conduction-band bottom. (0/−2) lies 2.23 eV above the valence-band top and 1.57 eV below the conduction-band bottom. It takes more than one electron at once (negative U), and there the charge −1 lies 0.12 eV higher.", "Counting from the valence-band top, the study from r²SCAN's energies, in the same gap, has (+1/0) at 1.18 eV; (0/−1) unsettled at 1.80 eV; (−1/−2) at 2.37 eV. That study's energy at a charge of −1 isn't plain r²SCAN's, whose self-interaction tends to spread a carrier. The trapped hole's energy is taken from its orbital, as calculated in the same structure without that carrier.", "At a charge of −2, it has 1 As at 1.80 Å and 2 Zn at 1.99 to 2.10 Å. At a charge of 0, it has 1 O at 1.50 Å. At a charge of +1, with one unpaired electron and 59% of the atoms' spin on one O, it has 1 O at 1.37 Å.", "At a charge of +1, HSE06 leaves a force of 1.7 eV/Å, net of any in the perfect cell, on an atom, so that state might gain up to some tenths of an eV by relaxing. With self-interaction taken out, the study in r²SCAN traps a hole 2.37 eV from the valence-band top, at a charge of −1. Methods can differ by half an eV or more on such a carrier, even on one structure.", "HSE06 often makes so wide a gap too narrow, by a few tenths of an eV or, in the widest, by over 2 eV, so levels may lie further from one edge or both than is given, and one just inside the true gap may be missed.", "Another form of this crystal is 1 meV per atom lower, so this one may be unstable to a distortion that this supercell can't hold."]}, "run_times": {"this_property": ["Our DFT code, r²SCAN single point (60 atoms, 16 k-points): 12 s on 16 vCPUs (AMD EPYC).", "Our DFT code, HSE06 single point with band energies (60 atoms, 20 k-points, bands at 1 k-point): 49 min on 32 vCPUs (AMD EPYC).", "Our DFT code, r²SCAN single point with band energies (60 atoms, 36 k-points, bands at 4 k-points): 19 s on 16 vCPUs (AMD EPYC).", "Our DFT code, r²SCAN DFPT Γ-point phonons, permittivity and Born charges with their ground state (60 atoms, 24 k-points, further k-points of its own for the field's response): 12 min on 16 vCPUs (AMD EPYC).", "pydefect, finite-size charge corrections, 24 runs: 2 to 7 s each on 4 vCPUs (AMD EPYC), summing to 75 s.", "Its runs, timed or not, include those on the perfect crystal, and the semilocal search for the defect's structures."]}}